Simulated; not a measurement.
{"material": "amorphous Sb₃₃Ge₁₄Se₅₃", "nominal_atomic_percent": {"Ge": 14.0, "Sb": 33.0, "Se": 53.0}, "how_its_cells_were_made": "A learned potential (a NEP) cooled 6 melts of about 100 atoms (starting temperature 1200 K) at 0.7 K/ps, under 0.3 GPa, and another, PET-MAD, annealed them. VASP, in r²SCAN+rVV10 without spin, then relaxed each glass's atoms and volume at 0 K. The melts were cooled under a load, which was chosen to bring six trial glasses near their measured densities. So fast a quench leaves more disorder than a real glass has, and the composition may really crystallise or unmix.", "cells": 6, "density": {"method": "The volume that VASP's r²SCAN+rVV10 gave after the learned potential's quench.", "known_error": "It was about 4% under the measured density in 32 chalcogenide glasses and films.", "g_per_cm3": 5.06}, "thermal_conductivity": {"method": "Calculated by the harmonic theory of Allen and Feldman, in r²SCAN+rVV10 without spin, by our plane-wave PAW DFT code. That relaxed each cell's atoms again at its volume, to 0.003 eV/Å, and found its force constants by perturbation theory, at 300 eV and Γ. They were interpolated to 4×4×4 wavevectors, with the long-ranged forces of the Born charges. A mode's diffusivity sums its couplings to the others by the heat flux, and we gave that sum's delta function a Gaussian's standard deviation of 0.34 to 0.36 meV, which is four spacings of the lower half of the modes. The modes have Bose–Einstein statistics, and the structure is frozen at every temperature. Anharmonicity, the long free paths of sound waves, any electrons' heat and a film's interfaces are left out.", "known_error": "It usually reads low, and it failed its check on changes. For about 35 chalcogenide glasses and films at room temperature, it gave a median of about 0.75 of the measured value, and 0.6 to 1.15 for eight in ten. Most bulk selenides read about 0.7, as did Ge₂Sb₂Te₅, the best-measured film, while one laboratory's films and two Te-rich glasses mostly read high. It followed the changes among bulk Ge–Ga–Se glasses, but among like tellurides it did worse than assuming none. Other temperatures are unchecked, and many such glasses soften or crystallise below 600 K.", "numerical_tests": "In tests on about ten chalcogenide cells, another k-point moved the value at 300 K by up to 4%, and the recommended 500 eV by about 1% at most. Leaving out the Born charges' forces lowered it by 2 to 6%. VASP's force constants, with our own sum, gave 7% more in one cell. Twice the atoms moved GeSe₂'s by −1 ± 3%.", "cautions": ["Some of these results are doubtful; see the notes after them."], "at_300_k_w_per_m_k": 0.159, "its_standard_error_over_the_cells": 0.002, "by_cell_at_300_k_w_per_m_k": {"1": 0.157, "2": 0.161, "3": 0.15, "4": 0.163, "5": 0.16, "6": 0.163}, "thermal_diffusivity_at_300_k_mm2_per_s": 0.121, "by_temperature_w_per_m_k": {"100 K": 0.145, "150 K": 0.153, "200 K": 0.156, "250 K": 0.158, "300 K": 0.159, "400 K": 0.16, "500 K": 0.16, "600 K": 0.161}, "notes_on_the_results": {"cautions": ["In cells 4 and 5, some interpolated modes away from Γ are imaginary, and are left out.", "In cells 4 and 5, halving or doubling the Gaussian changes the value at 100 K by 10%."]}}, "minimum_thermal_conductivity": {"method": "Cahill and Pohl's formula, for comparison, with the speeds of sound from Voigt's averages of VASP's r²SCAN+rVV10 elastic constants. For those a learned potential proposed how the ions follow a strain.", "known_error": "It reads high. For about 35 chalcogenides, the value at 300 K was a median 1.3 times the measured one, and 1.1 to 2.1 for eight in ten. Such cells' Young's moduli average about 14% under the measured ones, so the speeds are probably a little low.", "longitudinal_and_transverse_speeds_km_per_s": [2.31, 1.24], "at_300_k_w_per_m_k": 0.27, "at_high_temperature_w_per_m_k": 0.27}, "thermodynamics": {"method": "Our harmonic sums over the same r²SCAN+rVV10 modes of our DFT code, at constant volume.", "known_error": "They weren't checked against measurements. They leave out anharmonicity, expansion, the glass transition and the configurational entropy.", "heat_capacity_j_per_g_k": {"100 K": 0.202, "150 K": 0.233, "200 K": 0.248, "250 K": 0.255, "300 K": 0.26, "400 K": 0.264, "500 K": 0.266, "600 K": 0.268}, "vibrational_entropy_at_300_k_j_per_k_and_mole_of_atoms": 43.6, "zero_point_energy_mev_per_atom": 23.4}, "vibrations": {"method": "Our sums over the same harmonic r²SCAN+rVV10 modes and Allen–Feldman diffusivities of our DFT code, with the cells pooled. A participation ratio is 1 where all atoms share a mode's energy equally.", "known_error": "They weren't checked against measurements. In four cells of various glasses, VASP's wavenumbers agreed within about 5 cm⁻¹ (root mean square). So small a cell describes the lowest band poorly, and overstates a localised mode's participation ratio.", "columns": ["per cent of the modes", "their mean diffusivity in mm²/s", "per cent of the conductivity at 300 K", "their mean participation ratio at Γ", "per cent of the infrared intensity at Γ, by the Born charges of every cell"], "by_wavenumber_per_cm": {"0 to 20": [2.5, 0.571, 12.1, 0.39, 0.5], "20 to 40": [8.9, 0.297, 22.7, 0.49, 2.3], "40 to 60": [12.3, 0.208, 21.9, 0.48, 4.3], "60 to 80": [12.4, 0.156, 16.5, 0.46, 5.6], "80 to 100": [11.1, 0.108, 10.2, 0.42, 6.1], "100 to 120": [7.4, 0.069, 4.3, 0.32, 6.5], "120 to 140": [4.6, 0.036, 1.4, 0.17, 5.7], "140 to 160": [5.3, 0.036, 1.6, 0.13, 9.3], "160 to 180": [6.8, 0.043, 2.4, 0.17, 16.4], "180 to 200": [8.6, 0.05, 3.4, 0.19, 13.5], "200 to 220": [8.2, 0.035, 2.3, 0.16, 9.0], "220 to 240": [3.7, 0.018, 0.5, 0.08, 4.7], "240 to 260": [2.4, 0.013, 0.2, 0.06, 4.7], "260 to 280": [2.8, 0.013, 0.3, 0.05, 6.3], "280 to 300": [2.3, 0.011, 0.2, 0.05, 3.9], "300 to 320": [0.7, 0.006, 0.0, 0.04, 1.3]}}, "dielectric_response": {"method": "Perturbation theory in r²SCAN+rVV10 by our DFT code, on one shifted k-point, with the ions' part from the harmonic modes at Γ. One soft mode can dominate that part in a cell, so these are medians over every cell.", "known_error": "These weren't checked against measurements, and defect levels in a quenched cell's gap can inflate them. In 99 chalcogenide cells the electronic constant was a median 6% above that of a method in VASP, and the static one 9%. In cells 1, 2, 3, 5 and 6, the program warned that the k-points may be too few for this response.", "electronic_dielectric_constant": 11.3, "static_dielectric_constant": 24.9, "mean_born_charges_e": {"Ge": 2.36, "Sb": 2.16, "Se": -1.98}}, "run_times": ["r²SCAN+rVV10 relaxation, perturbation theory with a field and Allen–Feldman sums in our DFT code, 6 runs (98 to 102 atoms): 730 to 1,682 s each on 16 vCPUs (AMD EPYC)."]}